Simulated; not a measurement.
{"material": "Fm-3m Au(111) on P6/mmm SrPd₅(10-10)", "family": "joints between two conductors", "design": {"substrate": "SrPd5", "film": "Au", "fit": 1}, "method": "One abrupt interface between two stoichiometric slabs in vacuum, at 0 K, with the film strained to the substrate. Indices are on the axes of each space group's standard setting. Each crystal was relaxed beforehand in r²SCAN+rVV10 in VASP. The learned potential PET-MAD ranked its faces and endings, and with D3 chose the arrangement, and but for magnetic metals and some other magnets set the film's thinning and inner displacements and each slab's far face, which DFT holds as they are. r²SCAN+rVV10 in our DFT code (PAW, 480 eV, dipole correction) relaxed up to 6 Å on each side of the interface, and the same atoms of each slab alone, for up to three pairs of endings. The values are those of the pair with the highest work of separation less the cost of its two cuts, which is the potential's less what the bare slabs gain in DFT.", "check_against_measurements": {"summary": "The works were compared with published values for 30 pairs. The 6 pairs of solid elements, whose values rest on estimated surface energies, were 0.27 J/m² off (root mean square), but the 24 of a metal on a carbide, nitride or boride, mostly measured as liquid drops and then raised by 28% (the median by which the solid metals' calculated surface energies exceed their liquids' measured surface tensions), were 1.3 J/m² too high on average, and their differences hardly beat predicting none (1.15 against 1.26 J/m²). The work functions of 41 faces, nearly all of elements, were 0.31 eV off, and 0.11 eV too low on average. Works between other compounds, and the distance, are unchecked. About a fifth of the library was added after this comparison: most of its magnets, ordered alloys and semimetals, every crystal of over 24 atoms, and those with Pr, Nd or a noble gas.", "properties": {"work of separation": {"bar": "missed, with an error in a change of 1.18 J/m², against a bar of 0.45 and 1.44 for predicting no change", "least_change_taken_as_resolved": "1.45 J/m²"}, "contact potential": {"bar": "missed, with an error in a change of 0.41 eV, against a bar of 0.30 and 0.82 for predicting no change", "least_change_taken_as_resolved": "0.45 eV"}}}, "warnings": ["Nothing tests how far the two crystals would react in time, or whether this interface could be grown. Other faces, endings or oxygen contents can give very different values."], "substrate": {"formula": "SrPd5", "space_group": "P6/mmm", "lattice_lengths_A": [5.387, 5.387, 4.39], "face": "(10-10)", "cells_in_the_ending": 1, "outer_planes_before_relaxing": "Pd, Pd₂ at 0.8 Å, Pd at 1.6 Å", "on_the_relaxed_bare_face": "each element's outermost atom lies at a depth of 0.0 Å for Pd and 2.9 Å for Sr", "bare_work_function_eV": 5.34}, "film": {"formula": "Au", "space_group": "Fm-3m", "lattice_lengths_A": [4.112, 4.112, 4.112], "face": "(111)", "cells_in_the_ending": 1, "outer_planes_before_relaxing": "Au, Au at 2.4 Å", "note": "The lattice lengths are the unstrained crystal's, and the bare levels the strained film's.", "bare_work_function_eV": 5.24}, "fit": "13 cells of Au(111) on 4 of SrPd₅(10-10), with [13-4] along [1-216], in 94.6 Å² and 137 atoms; the film is strained by +2.8% and −3.3% in the plane and +0.3% along its normal", "values": {"work_of_separation_J_per_m2": 2.6, "shortest_distance_across_A": 2.57, "contact_potential_eV": -0.1}, "standard_errors": {}, "definitions": {"work_of_separation_J_per_m2": "The energy to part the interface into two relaxed slabs, with the film still strained.", "shortest_distance_across_A": "The shortest distance between an atom of the substrate and one of the film.", "contact_potential_eV": "The film's work function less the substrate's, on the bare faces that join."}, "search": ["the learned potential PET-MAD, with D3's dispersion, relaxed 32 placings of 2 pairs of endings, and has a work of separation of 2.63 J/m² for this one", "SrPd₅ ends, before relaxing and in one cell of its face, in Pd, Pd₂ at 0.8 Å, Pd at 1.6 Å"], "other_endings": ["in the same DFT with SrPd₅ ending in SrPd, Pd at 1.6 Å, Pd₂ at 2.3 Å, which ranks 0.39 J/m² behind: contact potential +2.21 eV and work of separation 2.21 J/m², with a bare work function of 3.03 eV for SrPd₅ and Au–Pd nearest across (its joined cell's furthest atom, of Au, moved 0.70 Å)"], "bonding": "shortest distance across 2.57 Å (Au–Pd, the film's atom first); contacts within 1.17 times their covalent radii and 0.7 Å of both atoms' shortest: Au–Pd 33.8 per nm² at 2.57–3.17 Å", "structure": {"cell_A": [[8.781, 5.387, 0.0], [-8.781, 5.387, 0.0], [0.0, 0.0, 38.4]], "symbols": "Sr Pd Pd Pd Pd Pd Sr Pd Pd Pd Pd Pd Sr Pd Pd Pd Pd Pd Sr Pd Pd Pd Pd Pd Sr Pd Pd Pd Pd Pd Sr Pd Pd Pd Pd Pd Sr Pd Pd Pd Pd Pd Sr Pd Pd Pd Pd Pd Sr Pd Pd Pd Pd Pd Sr Pd Pd Pd Pd Pd Sr Pd Pd Pd Pd Pd Sr Pd Pd Pd Pd Pd Au Au Au Au Au Au Au Au Au Au Au Au Au Au Au Au Au Au Au Au Au Au Au Au Au Au Au Au Au Au Au Au Au Au Au Au Au Au Au Au Au Au Au Au Au Au Au Au Au Au Au Au Au Au Au Au Au Au Au Au Au Au Au Au Au", "substrate_atoms": 72, "positions_from_the_learned_potential_A": [[-4.39, 8.08, 7.44], [6.58, 5.39, 7.29], [-4.39, 5.39, 8.84], [-2.19, 6.73, 9.62], [-2.19, 9.42, 9.62], [-4.39, 8.08, 10.43], [4.39, 5.39, 11.96], [-2.2, 8.08, 11.95], [4.39, 2.69, 13.49], [-2.2, 9.43, 14.27], [-2.2, 6.73, 14.27], [4.4, 5.39, 15.01], [4.42, 2.75, 16.57], [6.51, 5.39, 16.66], [-4.44, 5.38, 18.17], [-2.18, 6.73, 18.85], [6.51, 4.04, 19.1], [-4.44, 7.81, 19.48], [0.0, 2.69, 7.44], [2.19, 5.39, 7.29], [0.0, 10.77, 8.84], [-6.58, 6.73, 9.62], [2.2, 4.04, 9.62], [0.0, 2.69, 10.43], [0.0, 5.39, 11.96], [2.19, 2.69, 11.95], [-0.0, 2.69, 13.49], [2.2, 4.04, 14.27], [-6.59, 6.73, 14.27], [0.02, 5.36, 15.09], [-0.01, 2.68, 16.59], [2.27, 5.44, 16.62], [-0.06, 10.66, 18.12], [2.03, 1.31, 18.88], [2.34, 4.0, 18.86], [0.06, 2.99, 19.54], [0.0, 8.08, 7.44], [-6.59, 5.39, 7.29], [0.0, 5.39, 8.84], [2.2, 6.73, 9.62], [2.2, 9.42, 9.62], [0.0, 8.08, 10.43], [0.0, 0.0, 11.96], [2.19, 8.08, 11.95], [0.0, 8.08, 13.49], [2.2, 9.43, 14.27], [2.2, 6.73, 14.27], [8.75, 5.39, 15.09], [0.01, 8.06, 16.51], [-6.6, 5.38, 16.57], [0.05, 5.4, 18.17], [2.19, 6.66, 19.11], [2.18, 9.38, 18.87], [-0.02, 8.04, 19.4], [-4.39, 2.69, 7.44], [-2.2, 5.39, 7.29], [4.39, 5.39, 8.84], [-2.19, 1.35, 9.62], [-2.19, 4.04, 9.62], [-4.39, 2.69, 10.43], [-4.39, 5.39, 11.96], [-2.2, 2.69, 11.95], [-4.39, 2.69, 13.49], [-2.2, 4.04, 14.27], [6.59, 6.73, 14.27], [-4.39, 5.4, 15.06], [4.41, 8.06, 16.55], [-2.2, 5.38, 16.57], [4.44, 5.5, 18.4], [-2.06, 1.39, 19.08], [-2.22, 4.06, 18.88], [-4.39, 2.73, 19.46], [5.5, 6.85, 31.11], [-2.85, 3.11, 28.67], [4.35, 8.07, 26.29], [5.45, 6.84, 23.87], [-2.66, 3.02, 21.5], [2.79, 7.68, 31.11], [-5.55, 3.93, 28.67], [1.64, 8.9, 26.29], [2.75, 7.67, 23.94], [-5.77, 3.89, 21.53], [3.47, 4.78, 31.11], [3.91, 6.42, 28.67], [2.32, 6.0, 26.29], [3.38, 4.83, 23.97], [3.82, 6.37, 21.44], [0.09, 8.51, 31.11], [0.53, 10.15, 28.67], [-1.06, 9.73, 26.29], [0.0, 8.46, 23.85], [0.42, 10.27, 20.87], [0.77, 5.6, 31.11], [1.2, 7.25, 28.67], [-0.38, 6.83, 26.29], [0.67, 5.56, 23.89], [1.12, 7.19, 21.65], [1.44, 2.7, 31.11], [1.88, 4.35, 28.67], [0.29, 3.93, 26.29], [1.46, 2.69, 23.99], [1.7, 4.3, 21.5], [6.17, 3.95, 31.11], [6.61, 5.59, 28.67], [5.02, 5.17, 26.29], [6.09, 3.87, 23.95], [6.53, 5.48, 21.52], [-1.93, 6.43, 31.11], [-1.5, 8.08, 28.67], [-3.08, 7.66, 26.29], [-1.99, 6.35, 23.79], [-1.82, 7.95, 21.48], [-1.26, 3.53, 31.11], [-0.82, 5.18, 28.67], [-2.41, 4.76, 26.29], [-1.31, 3.53, 23.93], [-0.84, 5.29, 21.01], [-0.58, 0.63, 31.11], [-0.15, 2.28, 28.67], [-1.73, 1.86, 26.29], [-0.67, 0.47, 24.01], [-0.13, 1.98, 21.88], [-4.64, 7.26, 31.11], [4.58, 3.52, 28.67], [3.0, 3.1, 26.29], [-4.66, 7.15, 23.89], [4.4, 3.67, 21.73], [-3.96, 4.36, 31.11], [-3.52, 6.01, 28.67], [-5.11, 5.59, 26.29], [-4.0, 4.34, 23.78], [-3.67, 5.62, 21.01], [-6.66, 5.19, 31.11], [-6.23, 6.84, 28.67], [0.97, 1.03, 26.29], [-6.75, 5.14, 23.86], [-6.18, 6.8, 21.53]], "relaxed_positions_A": [[-4.39, 8.08, 7.44], [6.58, 5.39, 7.29], [-4.39, 5.39, 8.84], [-2.19, 6.73, 9.62], [-2.19, 9.42, 9.62], [-4.39, 8.08, 10.43], [4.39, 5.39, 11.96], [-2.2, 8.08, 11.95], [4.39, 2.69, 13.49], [-2.2, 9.43, 14.27], [-2.2, 6.73, 14.27], [4.4, 5.39, 15.0], [4.41, 2.74, 16.54], [6.52, 5.39, 16.67], [-4.43, 5.37, 18.18], [-2.19, 6.72, 18.88], [6.55, 4.04, 19.12], [-4.42, 7.87, 19.45], [0.0, 2.69, 7.44], [2.19, 5.39, 7.29], [0.0, 10.77, 8.84], [-6.58, 6.73, 9.62], [2.2, 4.04, 9.62], [0.0, 2.69, 10.43], [0.0, 5.39, 11.96], [2.19, 2.69, 11.95], [0.0, 2.69, 13.49], [2.2, 4.04, 14.27], [-6.59, 6.73, 14.27], [0.02, 5.37, 15.09], [-0.01, 2.68, 16.55], [2.27, 5.45, 16.63], [-0.06, 10.71, 18.14], [2.08, 1.31, 18.89], [2.29, 4.0, 18.86], [0.04, 2.92, 19.5], [0.0, 8.08, 7.44], [-6.59, 5.39, 7.29], [0.0, 5.39, 8.84], [2.2, 6.73, 9.62], [2.2, 9.42, 9.62], [0.0, 8.08, 10.43], [0.0, 0.0, 11.96], [2.19, 8.08, 11.95], [0.0, 8.08, 13.49], [2.2, 9.43, 14.27], [2.2, 6.73, 14.27], [8.75, 5.39, 15.08], [0.01, 8.07, 16.5], [-6.6, 5.38, 16.58], [0.04, 5.4, 18.18], [2.21, 6.66, 19.13], [2.17, 9.38, 18.87], [-0.01, 8.02, 19.4], [-4.39, 2.69, 7.44], [-2.2, 5.39, 7.29], [4.39, 5.39, 8.84], [-2.19, 1.35, 9.62], [-2.19, 4.04, 9.62], [-4.39, 2.69, 10.43], [-4.39, 5.39, 11.96], [-2.2, 2.69, 11.95], [-4.39, 2.69, 13.49], [-2.2, 4.04, 14.27], [6.59, 6.73, 14.27], [-4.39, 5.39, 15.06], [4.4, 8.05, 16.53], [-2.2, 5.39, 16.59], [4.44, 5.45, 18.41], [-2.11, 1.38, 19.1], [-2.21, 4.06, 18.89], [-4.39, 2.74, 19.45], [5.49, 6.84, 31.08], [-2.86, 3.09, 28.65], [4.34, 8.06, 26.27], [5.45, 6.84, 23.86], [-2.66, 3.02, 21.5], [2.79, 7.67, 31.08], [-5.56, 3.92, 28.65], [1.64, 8.89, 26.27], [2.75, 7.68, 23.92], [-5.78, 3.89, 21.52], [3.46, 4.76, 31.08], [3.9, 6.41, 28.65], [2.31, 5.99, 26.27], [3.38, 4.85, 23.96], [3.83, 6.37, 21.44], [0.08, 8.49, 31.08], [0.52, 10.14, 28.65], [-1.07, 9.72, 26.27], [-0.0, 8.45, 23.84], [0.42, 10.26, 20.88], [0.76, 5.59, 31.08], [1.2, 7.24, 28.65], [-0.39, 6.82, 26.27], [0.66, 5.55, 23.88], [1.14, 7.17, 21.65], [1.43, 2.69, 31.08], [1.87, 4.34, 28.65], [0.29, 3.92, 26.27], [1.48, 2.69, 23.97], [1.69, 4.27, 21.49], [6.16, 3.94, 31.08], [6.6, 5.58, 28.65], [5.01, 5.16, 26.27], [6.09, 3.86, 23.94], [6.53, 5.48, 21.53], [-1.94, 6.42, 31.08], [-1.51, 8.07, 28.65], [-3.09, 7.65, 26.27], [-1.99, 6.33, 23.77], [-1.8, 7.96, 21.49], [-1.27, 3.52, 31.08], [-0.83, 5.17, 28.65], [-2.42, 4.75, 26.27], [-1.31, 3.53, 23.92], [-0.84, 5.28, 21.01], [-0.59, 0.62, 31.08], [-0.16, 2.27, 28.65], [-1.74, 1.84, 26.27], [-0.67, 0.46, 24.0], [-0.13, 1.97, 21.88], [-4.64, 7.25, 31.08], [4.57, 3.51, 28.65], [2.99, 3.09, 26.27], [-4.65, 7.14, 23.89], [4.39, 3.67, 21.74], [-3.97, 4.35, 31.08], [-3.53, 6.0, 28.65], [-5.12, 5.57, 26.27], [-4.01, 4.34, 23.76], [-3.66, 5.64, 21.02], [-6.67, 5.18, 31.08], [-6.23, 6.82, 28.65], [0.96, 1.02, 26.27], [-6.76, 5.14, 23.85], [-6.17, 6.8, 21.53]], "largest_force_eV_per_A": 0.023}, "run_times": ["structure search with the learned potential PET-MAD and D3 (137 atoms): 186 s on 16 vCPUs (AMD EPYC).", "r²SCAN+rVV10 relaxation of a slab in our DFT code, 5 runs (65 to 137 atoms): 42 to 343 s each on 16 vCPUs (AMD EPYC, Intel Xeon).", "r²SCAN+rVV10 single point of a slab in our DFT code, 5 runs (65 to 137 atoms): 69 to 746 s each on 16 vCPUs (AMD EPYC)."]}